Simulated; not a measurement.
{"property": "hyperfine couplings of a paramagnetic defect, as ESR and ENDOR would see them", "host": "monoclinic ZrO₂", "formula": "ZrO2", "defect": "Ge on a site of Zr next to Mg on a site of Zr", "symbol": "Ge_Zr–Mg_Zr", "charge": -1, "spin_S": "1/2", "method": "Every coupling is calculated by DFT, and not measured, in the plane-wave PAW program VASP 6.6.1 (a patched build), with the tensors as in Szász, Hornos, Marsman and Gali (Phys. Rev. B 88, 075202). Each is under its method's name: the screened hybrid HSE06; DD-PBE0, an unscreened hybrid with a share of 1/ε∞ = 0.206 of exact exchange (with ε∞ from r²SCAN in our DFT code); the meta-GGA r²SCAN; or the GGA PBEsol. With less exact exchange a trapped carrier tends to spread further. The cell has 144 sites, on r²SCAN's lattice from our DFT code, with the Γ point alone, a cutoff of 405 eV and the PAW files Ge_d_GW, Mg_pv, O and Zr_sv_GW. The starting structure and the spin came from an earlier search over sites, shapes and spins, in r²SCAN and HSE06 in our DFT code. HSE06 relaxed it at that spin, aiming at forces under 0.05 eV/Å. Each method was then made self-consistent at that one structure and spin, from HSE06's orbitals. The contact term includes VASP's perturbative term for the core's polarisation at O, which VASP finds with a GGA's potential in every method. It leaves out the frozen core's polarisation at Ge, Mg and Zr. The calculation is scalar-relativistic, with no spin–orbit coupling, and so has no g shift and no orbital term. It has no vibrations either. Nuclear spins, moments and abundances are from EasySpin's table, after Stone (IAEA INDC(NDS)-0658 and 0650).", "lab_check": "For nuclei other than transition-metal guests' own, the method passed its check against 73 measured couplings of 45 centres: HSE06's median error in a coupling's size was 7%, with 65 within 30%. DD-PBE0's was 7%, r²SCAN's 10% and PBEsol's 19%. HSE06's median error in 16 measured quadrupole couplings' sizes was 8%, and 58 of 71 centres had the point group of their source's model. Signs weren't checked, and many of the measured values were read from abstracts or from others' tables. Another 8 measured centres have no finished calculation.", "known_error": "In tests in HSE06 on a few centres, the largest coupling of the atom with the most spin changed by up to 7% in a cell twice as large (5 centres, in SiC, AlN, Si₃N₄ and HfO₂), by up to 3% with a higher cutoff and finer grids (9 centres), and by under 1% when relaxed further (10). In the first two of those tests, weaker couplings changed by up to 11% and 6%. All of those were at the Γ point. For five more centres in smaller cells of InGaZnO₄, In₂O₃ and ZnO, three of them at a mean-value point, the higher cutoff and finer grids changed none by over 4%. In narrower gaps the spin reaches further, and the errors are larger: for Se⁺ in Si, in PBEsol, 512 sites on a mesh changed the nearest Si's coupling by about 20%, and a weaker one by over a factor of two. Each PAW file was tested on a few small radicals or free ions, against all-electron X2C in PySCF in the same functional, with the coupling's operator by our own code. Each isotope below has VASP's error in a for the worst test with s-like spin, and for the worst with pure p or d spin, whose a comes from polarisation alone, where there was such a test. Those errors are percentages of the all-electron HSE06 value, and a positive one lies on the side away from zero. With p or d spin, much of r²SCAN's and PBEsol's difference from HSE06 in a is this error in the core's treatment, so b and the atoms' spins compare the functionals more fairly. The field gradients weren't tested in that way. Quadrupole couplings of B, Zn, Ga, Ge and In may be somewhat off. Searching 61 defects again, with three times the random moves, found a lower state at 7 of their 183 stable charges (4%).", "definitions": "Couplings are for H = S·A·I, with the state's whole spin S, and include the sign of the isotope's magnetic moment. The isotropic part a is the contact term. The axial part b is half of the dipolar principal value of largest size, so an axial tensor has a + 2b along its axis and a − b across it. At g = 2, 28.0 MHz splits a line by 1 mT. Vzz is the electric field gradient's principal value of largest size, and η is |Vxx − Vyy|/|Vzz|. In the methods other than HSE06, b and Vzz are from the principal values whose axes lie nearest to HSE06's. An atom's spin is the net spin, in electrons, of all the space that is nearer to it than to any other atom, so a vacancy's is shared among its neighbours. The parts by angular momentum are those within its PAW sphere, which misses much of a diffuse orbital and can take in some of a neighbour's. Places are in Å from the defect's middle. They and the axes are in the Cartesian frame of the primitive cell below. A small v is a vacancy.", "notes": ["In the search this charge was never the lowest, at any Fermi level in the gap, so it would be seen only out of equilibrium, as after light or irradiation.", "A small a of Zr is rough, and wasn't used in finding the point group. The couplings were calculated with VASP's fine grid doubled. "], "structure_in_HSE06": {"in_words": "One Ge lies 0.35 Å from a 7-fold site of Zr, with 6 O at 1.85 to 2.04 Å. One Mg lies on a 7-fold site of Zr, with 6 O at 2.07 to 2.32 Å. Those two atoms are 4.27 Å apart.", "atoms_as_element_x_y_z_spin": ["Ge 1.52 1.46 -0.34 -0.01", "Mg -1.52 -1.46 0.34 0.00", "O 0.94 0.04 0.70 0.59", "O -0.11 2.34 -0.40 0.01", "O 0.79 0.63 -1.92 0.01", "O 2.53 2.77 -1.33 0.00", "O 2.24 2.48 1.15 0.00", "O 3.04 0.25 -0.97 0.00", "O -0.21 -2.86 -0.43 0.00", "O -3.03 -2.53 1.36 0.00", "O -0.61 -2.02 2.16 0.00", "O -2.07 0.09 -1.06 0.00", "O -2.62 -2.51 -1.36 0.00", "O -2.54 0.21 1.59 0.00", "O 2.79 -0.05 1.78 0.40"]}, "spin_on_all_atoms_by_element": {"HSE06": {"Ge": -0.01, "Mg": 0.0, "O": 1.03, "Zr": -0.03}, "DD-PBE0": {"Ge": -0.01, "Mg": 0.0, "O": 1.03, "Zr": -0.02}, "r²SCAN": {"Ge": -0.01, "Mg": 0.0, "O": 1.03, "Zr": -0.02}, "PBEsol": {"Ge": 0.0, "Mg": 0.0, "O": 1.01, "Zr": -0.01}}, "isotopes": {"⁷³Ge": {"I": "9/2", "γ/2π_MHz/T": -1.49, "Q_barn": -0.19, "natural_abundance_percent": 7.73, "tests_on_radicals": {"with s-like spin": {"all_electron_a_in_HSE06_MHz": -209, "VASP's_error_percent": {"HSE06": -3, "r²SCAN": -4, "PBEsol": 0}}, "with pure p spin": {"all_electron_a_in_HSE06_MHz": -60.2, "VASP's_error_percent": {"HSE06": -12, "r²SCAN": -18, "PBEsol": 1}}, "VASP's_error_in_b_in_HSE06_percent": -1}}, "²⁵Mg": {"I": "5/2", "γ/2π_MHz/T": -2.608, "Q_barn": 0.199, "natural_abundance_percent": 10.0, "tests_on_radicals": {"with s-like spin": {"all_electron_a_in_HSE06_MHz": -177, "VASP's_error_percent": {"HSE06": 0, "r²SCAN": -6, "PBEsol": 0}}, "VASP's_error_in_b_in_HSE06_percent": 1}}, "¹⁷O": {"I": "5/2", "γ/2π_MHz/T": -5.774, "Q_barn": -0.0256, "natural_abundance_percent": 0.038, "tests_on_radicals": {"with s-like spin": {"all_electron_a_in_HSE06_MHz": -275, "VASP's_error_percent": {"HSE06": 3, "r²SCAN": 15, "PBEsol": 6}}, "with pure p spin": {"all_electron_a_in_HSE06_MHz": -58.8, "VASP's_error_percent": {"HSE06": 5, "r²SCAN": 69, "PBEsol": 19}}, "VASP's_error_in_b_in_HSE06_percent": 2}}, "⁹¹Zr": {"I": "5/2", "γ/2π_MHz/T": -3.975, "Q_barn": -0.176, "natural_abundance_percent": 11.22, "tests_on_radicals": {"with pure d spin": {"all_electron_a_in_HSE06_MHz": 241, "VASP's_error_percent": {"HSE06": 16, "r²SCAN": 58}}, "with s-like spin": {"all_electron_a_in_HSE06_MHz": -255, "VASP's_error_percent": {"HSE06": -12, "r²SCAN": -9, "PBEsol": -10}}, "VASP's_error_in_b_in_HSE06_percent": 0}}}, "about_the_shells": "No symmetry was imposed on the runs. The approximate point group has those of the crystal's operations that keep the nearby atoms within 0.07 Å (0.2 Å in a flexible network, if its bonds match), and the main spins and their couplings within 15%, in HSE06 or on a mesh if one was run. Spins and tensors are averaged over it, since the supercell and its k-point often have less symmetry than the defect. Where they split like nuclei by more than that, the group found is too low. A shell is the nuclei of one element that lie about as far from the defect's middle and whose principal values match within about 5% of the largest, by symmetry or by chance. Its values are their mean, and its place, neighbours and axis are those of one of them. Only the defect's own atoms, those with the most spin and the most strongly coupled are given, and none that lies nearly as close to the defect's image in the next cell. The values are for one frozen structure, whose spin can be gathered on fewer atoms than ESR finds. A real centre that hops or tunnels between like distortions shows their average, and one on another of the host's sites may differ.", "approximate_point_group": "C1", "shells": [{"nucleus": "⁷³Ge", "count": 1, "role": "the defect's own", "place_Å": "1.52 1.46 -0.34", "from_the_nearest_atom_with_the_most_spin_Å": 1.85, "neighbours": "6 O at 1.85 to 2.04 Å", "spin_on_each_atom": {"HSE06": -0.006, "DD-PBE0": -0.005, "r²SCAN": -0.006, "PBEsol": -0.004}, "spin_in_its_sphere_in_HSE06": {"s": -0.003, "p": -0.006}, "isotropic_a_MHz": {"HSE06": 8.84, "DD-PBE0": 8.35, "r²SCAN": 8.66, "PBEsol": 7.77}, "axial_b_MHz": {"HSE06": 0.24, "DD-PBE0": 0.22, "r²SCAN": 0.26, "PBEsol": 0.16}, "principal_values_in_HSE06_MHz": [9.32, 8.67, 8.52], "axis_of_b_in_HSE06": "0.35 0.72 -0.60", "quadrupole_coupling_eQVzz/h_MHz": {"HSE06": 9.28, "DD-PBE0": 9.36, "r²SCAN": 9.47, "PBEsol": 10.0}, "η_in_HSE06": 0.06}, {"nucleus": "²⁵Mg", "count": 1, "role": "the defect's own", "place_Å": "-1.52 -1.46 0.34", "from_the_nearest_atom_with_the_most_spin_Å": 2.91, "neighbours": "6 O at 2.07 to 2.32 Å", "spin_on_each_atom": {"HSE06": 0.002, "DD-PBE0": 0.002, "r²SCAN": 0.002, "PBEsol": 0.003}, "isotropic_a_MHz": {"HSE06": 0.22, "DD-PBE0": 0.21, "r²SCAN": 0.26, "PBEsol": 0.09}, "axial_b_MHz": {"HSE06": -0.17, "DD-PBE0": -0.17, "r²SCAN": -0.16, "PBEsol": -0.16}, "principal_values_in_HSE06_MHz": [0.39, 0.38, -0.11], "axis_of_b_in_HSE06": "0.83 0.53 0.14", "quadrupole_coupling_eQVzz/h_MHz": {"HSE06": 8.43, "DD-PBE0": 8.37, "r²SCAN": 8.15, "PBEsol": 7.76}, "η_in_HSE06": 0.46}, {"nucleus": "¹⁷O", "count": 1, "role": "the one with the most spin in HSE06", "place_Å": "0.94 0.04 0.70", "neighbours": "1 Ge at 1.85 Å and 1 Zr at 2.16 Å", "spin_on_each_atom": {"HSE06": 0.594, "DD-PBE0": 0.583, "r²SCAN": 0.562, "PBEsol": 0.519}, "spin_in_its_sphere_in_HSE06": {"s": 0.011, "p": 0.501}, "isotropic_a_MHz": {"HSE06": -54.5, "DD-PBE0": -49.7, "r²SCAN": -84.1, "PBEsol": -33.8}, "core's_part_of_a_in_HSE06_MHz": 82.1, "axial_b_MHz": {"HSE06": -94.8, "DD-PBE0": -92.9, "r²SCAN": -89.7, "PBEsol": -80.2}, "principal_values_in_HSE06_MHz": [-244, 41.2, 39.4], "axis_of_b_in_HSE06": "0.90 -0.03 0.43", "quadrupole_coupling_eQVzz/h_MHz": {"HSE06": 9.26, "DD-PBE0": 9.1, "r²SCAN": 8.69, "PBEsol": 8.1}, "η_in_HSE06": 0.75}, {"nucleus": "¹⁷O", "count": 1, "place_Å": "2.79 -0.05 1.78", "from_the_nearest_atom_with_the_most_spin_Å": 2.14, "neighbours": "3 Zr at 2.12 to 2.16 Å and 1 O at 2.14 Å", "spin_on_each_atom": {"HSE06": 0.398, "DD-PBE0": 0.401, "r²SCAN": 0.404, "PBEsol": 0.4}, "spin_in_its_sphere_in_HSE06": {"s": 0.011, "p": 0.344}, "isotropic_a_MHz": {"HSE06": -71.3, "DD-PBE0": -66.9, "r²SCAN": -88.0, "PBEsol": -50.3}, "core's_part_of_a_in_HSE06_MHz": 56.5, "axial_b_MHz": {"HSE06": -65.9, "DD-PBE0": -66.2, "r²SCAN": -66.4, "PBEsol": -63.3}, "principal_values_in_HSE06_MHz": [-203, -5.51, -5.24], "axis_of_b_in_HSE06": "0.77 -0.22 0.60", "quadrupole_coupling_eQVzz/h_MHz": {"HSE06": -5.37, "DD-PBE0": -5.42, "r²SCAN": -5.39, "PBEsol": -5.22}, "η_in_HSE06": 0.26}, {"nucleus": "⁹¹Zr", "count": 1, "place_Å": "1.05 -0.97 2.61", "from_the_nearest_atom_with_the_most_spin_Å": 2.16, "neighbours": "7 O at 2.01 to 2.33 Å", "spin_on_each_atom": {"HSE06": -0.018, "DD-PBE0": -0.017, "r²SCAN": -0.016, "PBEsol": -0.012}, "spin_in_its_sphere_in_HSE06": {"s": -0.003, "p": -0.001, "d": -0.013}, "isotropic_a_MHz": {"HSE06": 13.9, "DD-PBE0": 13.1, "r²SCAN": 11.4, "PBEsol": 9.65}, "axial_b_MHz": {"HSE06": -0.62, "DD-PBE0": -0.6, "r²SCAN": -0.61, "PBEsol": -0.67}, "principal_values_in_HSE06_MHz": [14.7, 14.3, 12.6], "axis_of_b_in_HSE06": "0.09 0.33 0.94", "quadrupole_coupling_eQVzz/h_MHz": {"HSE06": -39.2, "DD-PBE0": -39.1, "r²SCAN": -38.2, "PBEsol": -38.4}, "η_in_HSE06": 0.6}, {"nucleus": "⁹¹Zr", "count": 1, "place_Å": "3.71 -1.36 0.34", "from_the_nearest_atom_with_the_most_spin_Å": 3.12, "neighbours": "7 O at 2.09 to 2.21 Å", "spin_on_each_atom": {"HSE06": -0.005, "DD-PBE0": -0.005, "r²SCAN": -0.005, "PBEsol": -0.004}, "spin_in_its_sphere_in_HSE06": {"s": -0.001, "d": -0.004}, "isotropic_a_MHz": {"HSE06": 4.92, "DD-PBE0": 5.46, "r²SCAN": 5.05, "PBEsol": 5.6}, "axial_b_MHz": {"HSE06": 0.23, "DD-PBE0": 0.22, "r²SCAN": 0.26, "PBEsol": 0.23}, "principal_values_in_HSE06_MHz": [5.37, 4.85, 4.54], "axis_of_b_in_HSE06": "-0.20 0.79 0.58", "quadrupole_coupling_eQVzz/h_MHz": {"HSE06": -22.7, "DD-PBE0": -22.7, "r²SCAN": -22.9, "PBEsol": -22.7}, "η_in_HSE06": 0.86}, {"nucleus": "⁹¹Zr", "count": 1, "place_Å": "3.31 1.64 2.96", "from_the_nearest_atom_with_the_most_spin_Å": 3.64, "neighbours": "7 O at 2.05 to 2.31 Å", "spin_on_each_atom": {"HSE06": 0.0, "DD-PBE0": 0.0, "r²SCAN": 0.0, "PBEsol": 0.002}, "spin_in_its_sphere_in_HSE06": {"s": -0.001, "d": -0.001}, "isotropic_a_MHz": {"HSE06": 2.55, "DD-PBE0": 2.59, "r²SCAN": 3.55, "PBEsol": 3.93}, "axial_b_MHz": {"HSE06": -1.03, "DD-PBE0": -1.06, "r²SCAN": -1.08, "PBEsol": -1.14}, "principal_values_in_HSE06_MHz": [3.78, 3.39, 0.49], "axis_of_b_in_HSE06": "-0.15 0.89 0.42", "quadrupole_coupling_eQVzz/h_MHz": {"HSE06": -30.5, "DD-PBE0": -30.5, "r²SCAN": -30.2, "PBEsol": -30.3}, "η_in_HSE06": 0.45}, {"nucleus": "⁹¹Zr", "count": 1, "place_Å": "5.79 1.21 5.17", "from_the_nearest_atom_with_the_most_spin_Å": 6.69, "neighbours": "7 O at 2.04 to 2.29 Å", "spin_on_each_atom": {"HSE06": 0.0, "DD-PBE0": 0.0, "r²SCAN": 0.001, "PBEsol": 0.001}, "isotropic_a_MHz": {"HSE06": -1.07, "DD-PBE0": -1.15, "r²SCAN": -1.35, "PBEsol": -1.53}, "axial_b_MHz": {"HSE06": -0.22, "DD-PBE0": -0.24, "r²SCAN": -0.29, "PBEsol": -0.38}, "principal_values_in_HSE06_MHz": [-1.52, -0.85, -0.84], "axis_of_b_in_HSE06": "0.55 0.17 0.82", "quadrupole_coupling_eQVzz/h_MHz": {"HSE06": -24.6, "DD-PBE0": -24.5, "r²SCAN": -24.2, "PBEsol": -24.0}, "η_in_HSE06": 0.14}], "agreement_between_methods": {"about": "Each is against HSE06. The overlap is 1 − Σ|s − s′|/Σ(|s| + |s′|) over all atoms, and is 1 where their spins are the same. The counts and the mean are over the shells above that have a principal value of 5 MHz or more in HSE06, and the mean is of the changes' sizes, in the principal value whose axis lies nearest to that of HSE06's largest. DD-PBE0 has nearly HSE06's share of exact exchange in this host, so their agreement is little test.", "DD-PBE0": {"overlap_of_the_atoms'_spins": 0.99, "shells_with_the_same_sign_of_a": "5 of 5", "same_strongest_shell": true, "mean_change_in_the_largest_principal_value_percent": 5}, "r²SCAN": {"overlap_of_the_atoms'_spins": 0.97, "shells_with_the_same_sign_of_a": "5 of 5", "same_strongest_shell": true, "mean_change_in_the_largest_principal_value_percent": 8}, "PBEsol": {"overlap_of_the_atoms'_spins": 0.93, "shells_with_the_same_sign_of_a": "5 of 5", "same_strongest_shell": true, "mean_change_in_the_largest_principal_value_percent": 18}}, "host_crystal": {"space_group": "P2_1/c", "primitive_cell_Å": ["5.1534 0.0000 -0.0098", "0.0000 5.2249 0.0000", "-0.8617 0.0000 5.2606"], "supercell_matrix": [[-1, -2, -1], [1, -2, 1], [-2, 1, 1]], "nearest_image_Å": 12.5}, "run_times": ["a rough start in PBEsol or PBEsol+U, an HSE06 relaxation, and the couplings in HSE06 and then in the three other methods, in VASP (144 atoms): 9,528 s on 16 vCPUs (AMD EPYC)."]}